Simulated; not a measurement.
{"formula": "ZnIn2S4", "space_group": "I-42m", "property": "elastic stiffness", "method": {"name": "r²SCAN, from the stresses under strains of about 1% with the atoms relaxed, at 0 K", "program": "dft", "known_error": "In our tests of r²SCAN on semiconductors and insulators without moments, the bulk modulus was typically 6% from the measured one (167 crystals), and the shear modulus 4%, mostly too high (57)."}, "notes": ["The constants are the independent ones, in Voigt's notation, with x along a and y in the plane of a and b.", "The first three moduli are a polycrystal's, as Hill's means of Reuss's and Voigt's bounds, and they give the sound speeds and the Debye temperature. The hydrostatic bulk modulus is a single crystal's, in the limit of zero pressure. The minimum conductivity is Cahill's estimate of what vibrations alone would carry in the same solid fully disordered, at high temperature, and isn't the crystal's.", "An elastically stable crystal can still have unstable vibrations.", "The remaining notes are on the crystal's structure and ground state.", "The gap in r²SCAN is typically 20 to 30% too narrow, by our tests."], "caution": "The crystal's structure or ground state is in some doubt; see the notes after the results.", "values": {"bulk_modulus_GPa": 39.4, "shear_modulus_GPa": 21.2, "young_modulus_GPa": 54.0, "poisson_ratio": 0.27, "elastically_stable": true, "elastic_constants_GPa": {"C11": 55.8, "C12": 34.1, "C13": 30.4, "C33": 53.7, "C44": 30.0, "C66": 35.0}, "density_g_per_cm3": 4.13, "hydrostatic_bulk_modulus_GPa": 39.3, "bulk_modulus_bounds_GPa": [39.3, 39.5], "shear_modulus_bounds_GPa": [18.8, 23.7], "universal_anisotropy_index": 1.3, "bulk_over_shear_modulus": 1.86, "young_moduli_along_x_y_z_GPa": [31.2, 31.2, 33.1], "linear_compressibilities_along_x_y_z_per_TPa": [7.82, 7.82, 9.77], "longitudinal_sound_speed_km_per_s": 4.05, "transverse_sound_speed_km_per_s": 2.27, "mean_sound_speed_km_per_s": 2.53, "debye_temperature_K": 259, "minimum_lattice_thermal_conductivity_W_per_m_K": 0.57}, "measured": ["Measured on ZnIn2S4 ((III)a layered polytype, R3m): density 4.38 g/cm³.", "Measured on ZnIn2S4 ((III)a layered polytype, R3m): density 4.42 g/cm³.", "Measured on ZnIn2S4 (layered hexagonal): density 4.38 g/cm³."], "structure": {"cell": {"a": 5.593, "c": 10.892}, "sites": [["Zn", "2a", 0, 0, 0], ["In", "4d", 0, 0.5, 0.25], ["S", "8i", 0.2479, 0.2479, 0.3873]], "relaxed_in": "r²SCAN", "starting_structure": "a calculated one from the Open Quantum Materials Database"}, "ground_state": {"method": "r²SCAN", "program": "dft", "energy_above_hull_meV_per_atom": 11, "magnetic_order": "none"}, "notes_on_the_results": {"notes": ["The remaining notes are on the crystal's structure and ground state.", "Another structure of this formula, one from the Materials Project in space group Fd-3m, lies 11 meV per atom below the crystal."]}, "run_times": {"this_property": ["r²SCAN relaxation in a fixed cell for the elastic constants, 2 runs (7 atoms, 147 k-points, 5 steps): 13 to 14 s each on 16 vCPUs (Intel Xeon).", "r²SCAN relaxation in a fixed cell for the elastic constants, 3 runs (7 atoms, 147 k-points): from 15 s (2 steps) to 35 s (4 steps) on 4 vCPUs (Intel Xeon), summing to 81 s.", "Together these used 13 vCPU-minutes."]}}